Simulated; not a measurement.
{"formula": "In7AlAs8", "space_group": "F-43m", "property": "point defect", "of": {"defect": "As vacancy", "site": ["As", "16e", 0.875, 0.875, 0.875]}, "method": {"name": "HSE06 supercell at one k-point, with the atoms held where r²SCAN+rVV10 left them after a search in PBEsol, and corrected for its size", "program": "VASP 6.6.1, with our DFT code for the band gap and the permittivities, and pydefect 0.10.1 for the correction", "known_error": "Seven anion vacancies' levels were 0.5 eV from measured ones on average."}, "notes": ["A shallow level's depth isn't the hybrid's own, since the model takes its mass and permittivity from the study in r²SCAN."], "caution": "Some of these results are doubtful; see the notes after them.", "values": {"host_band_gap_eV": 0.69, "stable_charges": [3, 1, 0], "further_charges_may_be_stable": true, "transition_levels": [{"charges": "+3/+1", "above_valence_band_eV": 0.03, "below_conduction_band_eV": 0.67}, {"charges": "+1/0", "above_valence_band_eV": 0.69, "below_conduction_band_eV": 0.0, "kind": "shallow donor"}]}, "structure": {"cell": {"a": 12.055}, "sites": [["In", "4a", 0, 0, 0], ["In", "24g", 0.0007, 0.25, 0.25], ["Al", "4b", 0.5, 0.5, 0.5], ["As", "16e", 0.3804, 0.3804, 0.3804], ["As", "16e", 0.875, 0.875, 0.875]], "relaxed_in": "r²SCAN+rVV10", "starting_structure": "an ordered model of a disordered alloy, made by putting other elements into a structure from the Materials Project or the Crystallography Open Database and relaxing it with the learned potential PET-OMat"}, "ground_state": {"method": "r²SCAN+rVV10", "program": "our DFT code", "energy_above_hull_meV_per_atom": 8, "magnetic_order": "none"}, "notes_on_the_results": {"notes": ["Charges from +3 to +1 were calculated, in a supercell of 64 atoms whose images lie 12.1 Å apart. There, at one mean-value k-point, away from Γ, VASP relaxed eight defect structures with PBEsol, and then, with r²SCAN+rVV10, the best at each charge that the defect held. A relaxation stops, often at its first step in the second functional, once it is predicted to gain under 4 meV more in the first or 8 meV in the second, and that gain is counted. One that runs out of steps may have up to 50 meV left. The size correction (after Kumagai and Oba) uses a static permittivity of 13.7, from our DFT code's perturbation theory with r²SCAN. That functional gives this crystal a direct gap of only 0.43 eV, so the permittivity is a rough one, from a coarse k-mesh that avoids the points of high symmetry. Of two sites it is on the one that is lowest at a charge of +3, by 0.43 eV in PBEsol. Its other charges were started only there, and on another site its levels may differ.", "VASP then ran HSE06 on two of the defect's structures and on the perfect cell, with the atoms held. Those are the states that were stable in r²SCAN or might become so, and the hybrid hasn't tested any other charge. The valence-band top is the perfect cell's highest level, moved by r²SCAN's step from its k-point to the true top, and the gap of 0.7 eV is HSE06's by our DFT code.", "As the Fermi level rises through the gap, the defect's charge goes from +3 to +1, then 0. (+3/+1) lies 0.03 eV above the valence-band top and 0.67 eV below the conduction-band bottom. It takes more than one electron at once (negative U), and there the charge +2 lies at most 0.03 eV higher (as +1 with a free hole). (+1/0) is shallow: no supercell had that charge, and a hydrogen-like model with a calculated band mass of 0.059 free-electron masses binds it by under 0.01 eV. No negative state was found to be stable in the gap.", "Counting from the valence-band top, the study from r²SCAN+rVV10's energies, in the same gap, has (+1/0) shallow, under 0.01 eV from the conduction-band bottom by a hydrogen-like model.", "At a charge of +3, its 4 nearest In (at first 2.61 Å away) move about 0.5 Å outwards. At a charge of +1, its 4 nearest In (at first 2.61 Å away) move by up to 0.4 Å outwards and 0.6 Å inwards.", "No run was made at a charge of 0, so a deeper state there isn't ruled out. No run was made at a negative charge, since the search stops where PBEsol shows no level of the defect's own for more electrons, so such a state isn't ruled out. That near the valence-band top, and at so high a charge, (+3/+1) may not lie in the gap at all, given the error of the correction for the cell's size.", "With so narrow a gap in r²SCAN the bands are far from parabolic, so the band mass is rough, and so is a shallow level's depth.", "The remaining notes are on the crystal's structure and ground state.", "In r²SCAN+rVV10, a gap as narrow as this crystal's is often half the real one, or less."]}, "run_times": {"this_property": ["Our DFT code, r²SCAN single point, 2 runs (16 atoms): 6 s (3×3×3 k-mesh) and 12 s (5×5×5 k-mesh) on 4 vCPUs (AMD EPYC).", "Our DFT code, r²SCAN single point with band energies (16 atoms, 4×4×4 k-mesh, bands at 32 k-points): 15 s on 16 vCPUs (AMD EPYC).", "Our DFT code, r²SCAN single point with band energies, 2 runs (16 atoms, 4×4×4 k-mesh): 10 s (bands at 2 k-points) and 15 s (bands at 4 k-points) on 4 vCPUs (AMD EPYC).", "Our DFT code, HSE06 single point (16 atoms, 4×4×4 k-mesh): 91 s on 16 vCPUs (AMD EPYC).", "Our DFT code, r²SCAN DFPT permittivity and Born charges with their ground state (16 atoms, 3×3×3 k-mesh): 1.9 min on 16 vCPUs (AMD EPYC).", "Our DFT code, r²SCAN DFPT Γ-point phonons with their ground state (16 atoms, 3×3×3 k-mesh): 11 min on 16 vCPUs (AMD EPYC).", "pydefect, finite-size charge corrections, 13 runs: 2 to 4 s each on 4 vCPUs, summing to 33 s.", "Its runs, timed or not, include those on the perfect crystal, and the semilocal search for the defect's structures."]}}